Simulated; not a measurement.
{"formula": "BeTe", "space_group": "F-43m", "property": "point defect", "of": {"defect": "interstitial Be"}, "method": {"name": "HSE06 supercell at one k-point, with the atoms held where r²SCAN left them after a search in PBEsol, and corrected for its size", "program": "VASP 6.6.1, with our DFT code for the band gap and the permittivities, and pydefect 0.10.1 for the correction", "known_error": "This sort of defect wasn't checked systematically, but donors' levels deeper than 0.1 eV were 0.3 eV from measured ones on average, and anion vacancies' 0.5 eV."}, "notes": ["Each charge's spin was chosen in PBEsol, at a k-point that splits degenerate levels, so a higher one may be the true one. Only the nearest neighbours are listed, so longer bonds may be left out.", "The remaining notes are on the crystal's structure and ground state.", "The gap in r²SCAN is typically 20 to 30% too narrow, by our tests.", "With spin–orbit coupling a gap in r²SCAN is usually too narrow, so it needn't be nearer the real one than the gap without."], "caution": "Some of these results are doubtful; see the notes after them.", "structure": {"cell": {"a": 5.658}, "sites": [["Be", "4a", 0, 0, 0], ["Te", "4c", 0.25, 0.25, 0.25]], "relaxed_in": "r²SCAN", "starting_structure": "a calculated one from the Materials Project"}, "values": {"host_band_gap_eV": 2.7, "stable_charges": [2, 1, 0, -2], "transition_levels": [{"charges": "+2/+1", "above_valence_band_eV": 1.23, "below_conduction_band_eV": 1.46}, {"charges": "+1/0", "above_valence_band_eV": 1.74, "below_conduction_band_eV": 0.95}, {"charges": "0/-2", "above_valence_band_eV": 1.92, "below_conduction_band_eV": 0.78}]}, "ground_state": {"method": "r²SCAN", "program": "our DFT code", "energy_above_hull_meV_per_atom": 0, "magnetic_order": "none"}, "notes_on_the_results": {"notes": ["Charges from +2 to −4 were calculated, in a supercell of 54 atoms whose images lie 12.0 Å apart. There, at one mean-value k-point, away from Γ, VASP relaxed 21 defect structures with PBEsol, and then, with r²SCAN, the best at each charge that the defect held. A relaxation stops, often at its first step in the second functional, once it is predicted to gain under 4 meV more in the first or 8 meV in the second, and that gain is counted. One that runs out of steps may have up to 50 meV left. The size correction (after Kumagai and Oba) uses a static permittivity of 8.2.", "VASP then ran HSE06 on five of the defect's structures and on the perfect cell, with the atoms held. Those are the states that were stable in r²SCAN or might become so, and the hybrid hasn't tested any other charge. The valence-band top is the perfect cell's highest level, moved by r²SCAN's step from its k-point to the true top, and the gap of 2.7 eV is HSE06's by our DFT code. These values leave out spin–orbit coupling, which narrows the ground state's gap by 0.29 eV.", "As the Fermi level rises through the gap, the defect's charge goes from +2 to +1, then 0, then −2. (+2/+1) lies 1.23 eV above the valence-band top and 1.46 eV below the conduction-band bottom. (+1/0) lies 1.74 eV above the valence-band top and 0.95 eV below the conduction-band bottom. (0/−2) lies 1.92 eV above the valence-band top and 0.78 eV below the conduction-band bottom. It takes more than one electron at once (negative U), and there the charge −1 lies 0.94 eV higher.", "Counting from the valence-band top, the study from r²SCAN's energies, in the same gap, has (+2/+1) at 1.17 eV; (+1/0) at 1.79 eV; (0/−2) at 1.95 eV.", "At a charge of +2, it has 4 Te at 2.46 to 2.49 Å and 6 Be at 2.91 Å. At a charge of +1, with one unpaired electron and 52% of the atoms' spin on one Be, it has 4 Be at 2.45 to 2.48 Å and 6 Te at 2.83 to 2.88 Å. At a charge of 0, it has 4 Be at 2.37 to 2.40 Å and 3 Te at 2.86 Å. At a charge of −2, it has 3 Be at 2.13 to 2.27 Å and 3 Te at 2.35 to 2.47 Å, and 5 Be atoms have moved 1.1 to 1.3 Å off their sites.", "HSE06 often makes so wide a gap too narrow, by a few tenths of an eV or, in the widest, by over 2 eV, so levels may lie further from one edge or both than is given, and one just inside the true gap may be missed."]}, "run_times": {"this_property": ["Our DFT code, r²SCAN single point (2 atoms, 6×6×6 k-mesh): 3 s on 4 vCPUs (Intel Xeon).", "Our DFT code, HSE06 single point (2 atoms, 6×6×6 k-mesh): 4 s on 16 vCPUs (Intel Xeon).", "Our DFT code, r²SCAN single point with band energies (2 atoms, 7×7×7 k-mesh, bands at 4 k-points): 6 s on 4 vCPUs (Intel Xeon).", "Our DFT code, r²SCAN DFPT Γ-point phonons, permittivity and Born charges with their ground state (2 atoms, 6×6×6 k-mesh, 6×6×6 k-mesh for the density and further k-points of its own for the field's response): 9 s on 4 vCPUs (Intel Xeon).", "pydefect, finite-size charge corrections, 28 runs: 2 s each on 4 vCPUs (AMD EPYC), summing to 56 s.", "Its runs, timed or not, include those on the perfect crystal, and the semilocal search for the defect's structures."]}}